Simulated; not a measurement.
{"formula": "SrIr2InSn", "space_group": "P4/nmm", "property": "Mössbauer parameters", "of": {"nucleus": "119Sn"}, "method": {"name": "r²SCAN", "program": "dft", "known_error": "In our tests its isomer shifts missed 27 measured ones by 0.12 mm/s on average, and its splittings were typically a quarter off, and too large for tin(II)."}, "notes": ["The parameters are for atoms at rest. Velocities are for the γ ray of 23.87 keV. The splitting has the sign of eQVzz, for the excited level's tabulated quadrupole moment Q of −132 mb (Stone, IAEA, INDC(NDS)-0833, 2021).", "The isomer shift is against CaSnO₃ or SnO₂, from the density at the nucleus by a straight line that is fitted to the measured shifts of 27 sites. How well it ranks similar crystals hasn't been tested.", "Spin–orbit coupling is left out, which can move the gradients at and beside Ir, In and Sn. In our tests it moved some heavy elements' by next to nothing, and Bi's in Bi₂Se₃ by over half."], "values": {"sites": {"Sn": {"isomer_shift_mm_per_s": 1.52, "quadrupole_splitting_mm_per_s": 0.62, "Vzz_1e21_V_per_m2": -7.46, "asymmetry": 0, "Vzz_axis": "along c (towards a neighbouring Ir)"}}}, "structure": {"origin_choice": 2, "cell": {"a": 4.456, "c": 11.173}, "sites": [["Sr", "2c", 0.25, 0.25, 0.2453], ["Ir", "2a", 0.75, 0.25, 0], ["Ir", "2c", 0.25, 0.25, 0.6392], ["In", "2b", 0.75, 0.25, 0.5], ["Sn", "2c", 0.25, 0.25, 0.8741]], "relaxed_in": "r²SCAN", "starting_structure": "a calculated one from the Open Quantum Materials Database"}, "ground_state": {"method": "r²SCAN", "program": "dft", "energy_above_hull_meV_per_atom": 0, "magnetic_order": "none"}, "notes_on_the_results": {"notes": ["By Löwdin's projections, Sn's valence shell holds 1.30 s and 2.79 p electrons, of which the p orbital along the axis of Vzz holds 0.96 electrons, and the two across it 0.92 each on average. These counts move charge from anions to cations, so they compare only between sites with like neighbours, and to about 0.03 electron. In our tests an imbalance of under 0.2 electron followed the gradient poorly. In a few test crystals an s electron was worth about +3.6 mm/s of shift, and a p electron −0.4."]}, "run_times": {"this_property": ["r²SCAN single point with electric field gradients (10 atoms, 1,690 k-points): 14 s on 16 vCPUs (AMD EPYC).", "r²SCAN single point with electric field gradients (10 atoms, 784 k-points): 27 s on 4 vCPUs (AMD EPYC).", "r²SCAN single point (10 atoms, 384 k-points): 28 s on 4 vCPUs (AMD EPYC).", "Together these used 7.4 vCPU-minutes."]}}